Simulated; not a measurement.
{"formula": "Y3Ag2Al3", "space_group": "Cmcm", "property": "surface energy and work function", "of": {"face": "(1 0 0)", "termination": "Y3Ag2Al3, with Y3Ag2Al3 at 2.25 Å beneath it as cut"}, "method": {"name": "r²SCAN on a slab", "program": "dft", "known_error": "In our r²SCAN tests, work functions were 0.2 eV too low on average and up to 0.7 (37 faces of 16 crystals), and five elements' mean surface energies within 21% of measurement; compounds' are untested."}, "notes": ["The surface stress is rough: in our test on one face of a metal, it went from 0.8 to 1.9 N/m with the mesh and the thickness.", "The cut breaks 17.6 Y–Al (3.14 to 3.30 Å), 10.0 Y–Ag (3.16 to 3.26 Å), 5.0 Ag–Al (2.62 Å) and 5.0 Y–Y (3.91 Å) bonds per nm², for the two new faces together.", "The slab is bare and stoichiometric. A learned potential (PET-OMat) chose its cut and starting positions, from which r²SCAN relaxed it. A reconstruction may have been missed, and no other thickness was tried."], "structure": {"cell": {"a": 4.498, "b": 10.734, "c": 14.863}, "sites": [["Y", "4c", 0, 0.1375, 0.25], ["Y", "8f", 0, 0.4115, 0.11], ["Ag", "8f", 0, 0.2953, 0.5993], ["Al", "4c", 0, 0.8454, 0.25], ["Al", "8f", 0, 0.1127, 0.038]], "relaxed_in": "r²SCAN", "starting_structure": "a calculated one from the Alexandria database", "slab": {"atoms": 80, "thickness_A": 11.2, "surface_cell": {"a": 10.73, "b": 14.86, "gamma": 90.0}}}, "values": {"surface_energy_J_per_m2": 1.41, "work_function_eV": 3.8, "tensile_surface_stress_averaged_over_directions_N_per_m": 1.2, "outer_atoms_move_out_from_slab_middle_A": {"Al": {"least": -0.11, "greatest": 0.09}, "Y": -0.12, "Ag": -0.04}}, "ground_state": {"method": "r²SCAN", "program": "dft", "energy_above_hull_meV_per_atom": 25, "magnetic_order": "none"}, "run_times": {"this_property": ["The learned potential PET-OMat, first guess at the structure, which DFT may not use (16 atoms): 15 s on 4 vCPUs (AMD EPYC).", "The learned potential PET-OMat, screening and relaxations of candidate slabs, 3 runs (at most 112 atoms): from 43 s (1 face) to 5.6 min (14 faces) on 16 vCPUs (AMD EPYC), summing to 7.2 min.", "r²SCAN relaxation in a fixed cell, 3 runs (cell with vacuum, 5 steps): from 19 s (16 atoms, 81 k-points) to 43 s (80 atoms, 12 k-points) on 16 vCPUs (AMD EPYC), summing to 87 s.", "r²SCAN single point, 6 runs: from 22 s (32 atoms, 52 k-points, cell with vacuum) to 3.0 min (80 atoms, 24 k-points, cell with vacuum) on 16 vCPUs, summing to 7.7 min.", "Together these used 4.4 vCPU-hours.", "These runs were for 3 cuts of its faces together."]}}